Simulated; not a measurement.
{"formula": "Cs2La2US6", "space_group": "C2/m", "property": "relaxed structure and formation energy", "method": {"name": "r²SCAN+rVV10", "program": "dft", "known_error": "On compounds of Pa to Cm in our tests, with or without rVV10, it missed over 50 measured formation enthalpies by 0.07 to 0.08 eV per atom and 147 volumes by 2.2% on average. Its competing phases and elements may have used any of our builds. Put on one zero, their energies agreed within 0.13 meV per atom in nine of ten, but about one magnetic run in fifty ended in another state."}, "notes": ["A learned potential took the relaxation's first steps, and DFT finished it. No distortion of lower symmetry was looked for, except any that an order of spins or orbitals brings, so the crystal may be unstable against one.", "The values with spin–orbit coupling rest on a further run, with no atom moved and the spins started along c. All the others leave it out. With Pa to Cm we haven't tested the coupling's effect on the formation energy against measurement, and it can differ much between functionals and between programs.", "The hull is built from a list of measured and predicted phases of these elements, in the same method. Most of those were relaxed by a learned potential and then loosely by DFT, which in a few left the potential's cell as it was.", "In our tests the cohesive energies of Th to Cm missed by up to 1 eV per atom.", "A label such as S1 counts that element's sites, in the structure's order.", "The formation energy is relative to bcc Cs, double hcp La, α-U and orthorhombic S₈.", "Our list of phases has no other structure of this formula, so none was compared.", "A partly filled 5f shell has several states in r²SCAN, and a calculation can end in one that is up to 0.1 eV per atom above the lowest, with another gap and another ranking of the magnetic orders.", "The moments on uranium are the spins alone, without the orbital moment, which opposes the spin and is usually as large or larger. The real moments on uranium, and their order, may be quite different, or they may vanish.", "Uranium has no stable isotope, so this crystal is radioactive.", "Its gap is called direct or indirect in the zone of the magnetic cell, which is twice as large as the crystal's primitive cell and folds its bands. r²SCAN puts the filled 5f levels of uranium too high and the empty ones too low, so the real gap may be much wider than r²SCAN's.", "r²SCAN+rVV10 can choose the wrong magnetic order, or give one to a crystal that really has none."], "caution": "Some of these results are doubtful; see the notes after them.", "structure": {"cell": {"a": 7.316, "b": 12.611, "c": 8.482, "beta": 107}, "sites": [["Cs", "4g", 0, 0.1702, 0], ["La", "4h", 0, 0.3339, 0.5], ["U", "2c", 0, 0, 0.5], ["S", "4i", 0.2513, 0, 0.3194], ["S", "8j", 0.2186, 0.1597, 0.6808]], "relaxed_in": "r²SCAN+rVV10", "before_relaxation": {"source": "a calculated one from the Alexandria database", "space_group": "C2/m", "cell": {"a": 7.359, "b": 12.645, "c": 8.575, "beta": 106.82}, "sites": [["Cs", "4g", 0, 0.1698, 0], ["La", "4h", 0, 0.3341, 0.5], ["U", "2c", 0, 0, 0.5], ["S", "4i", 0.2513, 0, 0.322], ["S", "8j", 0.2166, 0.159, 0.6774]]}}, "values": {"formation_energy_eV_per_atom": -2.075, "energy_above_hull_meV_per_atom": 32, "cohesive_energy_eV_per_atom": 5.21, "band_gap_eV": 0.89, "gap_is_direct": true, "least_direct_gap_eV": 0.89, "density_g_per_cm3": 4.32, "volume_Å3_per_atom": 34.02, "magnetic_order": "antiferromagnetic", "kind_of_order_is_decided_in_this_method": true, "net_moment_μB_per_formula_unit": 0.0, "formation_energy_with_spin_orbit_eV_per_atom": -2.077, "band_gap_with_spin_orbit_eV": 0.8, "dimensions_of_bonding": 3, "is_polar": false, "nearest_neighbours_Å": {"U–S": 2.72, "La–S": 2.88, "Cs–S": 3.52}, "neighbours": {"Cs": "6 S (2 at 3.52, 2 at 3.53 and 2 at 3.59 Å)", "La": "6 S (2 at 2.88, 2 at 2.90 and 2 at 2.91 Å) [LaS₆ octahedron, angles 80 to 98°]", "U": "6 S (2 at 2.72 and 4 at 2.74 Å) [US₆ octahedron, angles 86 to 94°]", "S1": "1 U at 2.72 Å, 2 La at 2.90 Å and 2 Cs at 3.52 Å", "S2": "1 U at 2.74 Å, 2 La at 2.88 and 2.91 Å and 2 Cs at 3.53 and 3.59 Å"}, "lowest_mixture_of_other_formulas": [{"formula": "CsLaS2", "space_group": "R-3m", "share_of_atoms": 0.485, "formation_energy_eV_per_atom": -2.194, "structure_is_from": "the Materials Project"}, {"formula": "Cs2U2S5", "space_group": "Cmce", "share_of_atoms": 0.273, "formation_energy_eV_per_atom": -1.762, "structure_is_from": "Alexandria"}, {"formula": "La2US5", "space_group": "Pnma", "share_of_atoms": 0.242, "formation_energy_eV_per_atom": -2.323, "structure_is_from": "the Materials Project"}], "energy_above_that_mixture_meV_per_atom": 32}, "notes_on_the_results": {"notes": ["Through its 6 S, La shares edges with 3 La and 3 U. Through its 6 S, U shares edges with 6 La. That count leaves out Cs.", "In its magnetic order, a distortion strains the crystal by up to 0.2%, which is averaged out in the structure that is given."]}, "run_times": {"relaxation_and_ground_state": ["The learned potential PET-OMat, first guess at the structure, which DFT may not use (11 atoms): 8 s on 4 vCPUs (AMD EPYC).", "r²SCAN+rVV10 single point, 7 runs (11 atoms): from 10 s (32 k-points, light settings) to 19 s (42 k-points, spin-polarised, light settings) on 4 vCPUs (AMD EPYC), summing to 1.8 min.", "r²SCAN+rVV10 single point, 8 runs (spin-polarised): from 14 s (22 atoms, 21 k-points, light settings) to 44 s (22 atoms, 64 k-points) on 16 vCPUs, summing to 3.0 min.", "r²SCAN+rVV10 relaxation (11 atoms, 48 k-points, spin-polarised, 5 steps): 1.7 min on 16 vCPUs (AMD EPYC).", "r²SCAN+rVV10 relaxation (22 atoms, 32 k-points, spin-polarised, 5 steps): 9.6 min on 32 vCPUs (AMD EPYC).", "r²SCAN+rVV10 relaxation, with its SCF unconverged (22 atoms, 32 k-points, spin-polarised, 1 step): 6.2 min on 16 vCPUs (AMD EPYC).", "r²SCAN+rVV10 single point with band energies, 3 runs (22 atoms, spin-polarised): from 29 s (18 k-points, bands at 13 k-points) to 92 s (64 k-points, bands at 139 k-points) on 16 vCPUs (AMD EPYC), summing to 3.3 min.", "r²SCAN+rVV10+SOC single point with band energies (22 atoms, 18 k-points, bands at 13 k-points): 1.7 min on 16 vCPUs (AMD EPYC).", "Together these used 9.5 vCPU-hours."]}}